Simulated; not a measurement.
{"formula": "Na2BrF8", "space_group": "C2/m", "property": "magnetocrystalline anisotropy and orbital moments", "method": {"name": "r²SCAN with spin–orbit coupling, by second variation with a local stand-in for r²SCAN's exchange–correlation kernel in the spins' response", "program": "dft", "known_error": "Our tests hardly cover such a crystal, and so don't give its error."}, "notes": ["These values belong to the calculated collinear order, which may well not be the real one, and another order would have others.", "Orbital moments are means over a site's atoms, within atomic spheres, in second variation, and positive where parallel to the atom's spin.", "The finest k-mesh has 600 points, with 93 empty bands and a smearing of 0.05 eV.", "The anisotropy is for 0 K, and includes the dipolar energy. We haven't tested the orbital moments against measurements.", "An element's sites are numbered as they come in the structure.", "The remaining notes are on the crystal's structure and ground state.", "Where the moments lie on non-metals, the gap in r²SCAN can be far narrower than a hybrid functional's.", "r²SCAN can choose the wrong magnetic order, or give one to a crystal that really has none."], "caution": "Some of these results are doubtful; see the notes after them.", "structure": {"cell": {"a": 9.691, "b": 7.3, "c": 4.703, "beta": 112.41}, "sites": [["Na", "4i", 0.3359, 0, 0.6661], ["Br", "2a", 0, 0, 0], ["F", "4i", 0.1226, 0, 0.7777], ["F", "4i", 0.4245, 0, 0.2844], ["F", "8j", 0.1257, 0.1796, 0.2592]], "relaxed_in": "r²SCAN", "starting_structure": "a calculated one from the Alexandria database"}, "values": {"anisotropy_constant_MJ_per_m3": 0.019, "anisotropy_energy_meV_per_magnetic_atom": 0.0089, "easy_axis": "[0.35 0 1]", "hard_axis": "[1 0 −0.95]", "direction_is_clear_of_the_known_error": false, "spin_magnetisation_T": 0.08, "orbital_moments_μB": {"spins along [0.35 0 1]": {"F2": 0.0}, "spins along b": {"F2": 0.004}}}, "ground_state": {"method": "r²SCAN", "program": "dft", "energy_above_hull_meV_per_atom": 35, "magnetic_order": "ferromagnetic", "kind_of_order_is_decided_in_this_method": false}, "notes_on_the_results": {"notes": ["These values may be far off, even in sign, since it is an insulator in which F's moment isn't that of a d shell.", "Spin–orbit coupling is added to the collinear state by second variation. In r²SCAN the spin moments within atomic spheres are F2 0.48 μB. Without spin–orbit coupling, and on a rough k-mesh, the gap is about 2.2 eV.", "The easiest direction comes out as [0.35 0 1]. Spins along b cost 0.0089 meV per magnetic atom more, and along [1 0 −0.95], the hardest, 0.0102. The barrier between the first two is K = 0.0186 MJ/m³. K is less than semilocal functionals usually miss by in an insulator, so which direction is easier isn't settled.", "In meV per magnetic atom, the energy along b less that along [0.35 0 1] is made of +0.0059 from spin–orbit coupling in second variation and +0.0031 from the dipolar fields of every atom's moment, an anion's too (without a sample's shape). Half the change in each element's spin–orbit energy is Na +0.0000, Br +0.0000, F +0.0059. That splits what two elements cause together equally between them, and would add up to the first part if second order were exact.", "The anisotropy field 2|K|/M would be 0.62 T and the hardness 2.02, but no field, magnetic hardness or energy product is given as a value, since K's sign isn't settled.", "The remaining notes are on the crystal's structure and ground state.", "The magnetic order is undecided, since the lowest states are too close to rank with confidence."]}, "run_times": {"this_property": ["r²SCAN single point with force-theorem magnetic anisotropy (11 atoms, 75 k-points, spin-polarised): 55 s on 4 vCPUs (Intel Xeon).", "r²SCAN single point with force-theorem magnetic anisotropy (11 atoms, 75 k-points, 600-point k-mesh for the non-self-consistent bands, spin-polarised): 55 s on 16 vCPUs (Intel Xeon).", "pymatgen, Ewald sums of magnetic dipoles: 2 s on 4 vCPUs (Intel Xeon).", "Together these used 18 vCPU-minutes."]}}